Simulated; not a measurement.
{"formula": "Ca3(BO3)2", "space_group": "R-3c", "property": "point defect", "of": {"defect": "interstitial Ca"}, "method": {"name": "HSE06 supercell at one k-point, with the atoms held where r²SCAN left them after a search in PBEsol, and corrected for its size", "program": "VASP 6.6.1, with our DFT code for the band gap and the permittivities, and pydefect 0.10.1 for the correction"}, "notes": ["Charges from +2 to −4 were calculated, in a supercell of 88 atoms whose images lie 10.7 Å apart. There, at one mean-value k-point, away from Γ, VASP relaxed 15 defect structures with PBEsol, and then, with r²SCAN, the best at each charge that the defect held. A relaxation stops, often at its first step in the second functional, once it is predicted to gain under 4 meV more in the first or 8 meV in the second, and that gain is counted. One that runs out of steps may have up to 50 meV left. The size correction (after Kumagai and Oba) uses a static permittivity of 9.1 to 12.4 by axis.", "A charge more negative than 0 would be unusual for this defect, and isn't counted.", "Only its likeliest places were calculated, so a lower one may have been missed. Only the nearest neighbours are listed, so longer bonds may be left out.", "The remaining notes are on the crystal's structure and ground state.", "The gap in r²SCAN is typically 20 to 30% too narrow, by our tests."], "caution": "Some of these results are doubtful; see the notes after them.", "structure": {"cell": {"a": 8.624, "c": 11.773}, "sites": [["Ca", "18e", 0.3586, 0, 0.25], ["B", "12c", 0, 0, 0.1174], ["O", "36f", 0.0129, 0.1663, 0.385]], "relaxed_in": "r²SCAN", "starting_structure": "a measured one from the Crystallography Open Database"}, "values": {"host_band_gap_eV": 6.75, "stable_charges": [2, 0], "further_charges_may_be_stable": true, "transition_levels": [{"charges": "+2/0", "above_valence_band_eV": 5.1, "below_conduction_band_eV": 1.65}]}, "ground_state": {"method": "r²SCAN", "program": "our DFT code", "energy_above_hull_meV_per_atom": 0, "magnetic_order": "none"}, "notes_on_the_results": {"notes": ["VASP then ran HSE06 on seven of the defect's structures and on the perfect cell, with the atoms held. Those are the states that were stable in r²SCAN or might become so, and the hybrid hasn't tested any other charge. The valence-band top is the perfect cell's highest level, moved by r²SCAN's step from its k-point to the true top, and the gap of 6.8 eV is HSE06's by our DFT code.", "The study in r²SCAN has these doubts. At a charge of −2, but for the move of the conduction-band bottom to HSE06's, electrons are bound hardly more deeply than in the perfect crystal, if at all, and may lie on the host. So that charge isn't counted. At a charge of −4, but for the move of the conduction-band bottom to HSE06's, electrons are bound hardly more deeply than in the perfect crystal, if at all, and may lie on the host. So that charge isn't counted. Whether a charge more negative than 0 is stable isn't known, since that turns on an energy that this method can't give. The hybrid ran only on its structures, so a level beside a charge of −2 and −4 isn't settled here either.", "As the Fermi level rises through the gap, the defect's charge seems to go from +2 to 0, then −2, then −4. (+2/0) lies 5.10 eV above the valence-band top and 1.65 eV below the conduction-band bottom. It takes more than one electron at once (negative U), and there the charge +1 lies 0.27 eV higher. (0/−2) isn't settled, and came out 5.73 eV above the valence-band top and 1.02 eV below the conduction-band bottom. It takes more than one electron at once (negative U), and there the charge −1 lies 0.67 eV higher. (−2/−4) isn't settled, and came out 5.82 eV above the valence-band top and 0.94 eV below the conduction-band bottom. It takes more than one electron at once (negative U), and there the charge −3 lies 0.61 eV higher.", "Counting from the valence-band top, the study from r²SCAN's energies, in the same gap, has (+2/0) at 5.02 eV; (0/−2) at 5.67 eV; (−2/−4) at 5.74 eV. Not all of that study's levels are settled.", "At a charge of +2, it has 6 O at 2.20 to 2.30 Å and 2 B at 2.54 Å. At a charge of 0, it has 6 O at 2.23 to 2.33 Å, 2 B at 2.30 Å and 2 Ca at 2.64 Å. At a charge of −2, it has 6 O at 2.21 to 2.34 Å, 2 B at 2.30 Å and 2 Ca at 2.67 Å. At a charge of −4, it has 6 O at 2.22 to 2.34 Å, 2 B at 2.31 Å and 2 Ca at 2.68 Å.", "At a charge of −2 or −4 the defect has more electrons than its kind usually holds. The extra electrons may be trapped on the host's atoms beside it, and no run shows whether they would be lower if trapped far away.", "HSE06 often makes so wide a gap too narrow, by a few tenths of an eV or, in the widest, by over 2 eV, so levels may lie further from one edge or both than is given, and one just inside the true gap may be missed.", "The remaining notes are on the crystal's structure and ground state.", "Learned potentials relaxed some other structures of this formula and put them higher, and DFT didn't calculate them, so one may still be lower."], "on_the_method": {"known_error": "This sort of defect wasn't checked systematically, but donors' levels deeper than 0.1 eV were 0.3 eV from measured ones on average, and anion vacancies' 0.5 eV."}}, "run_times": {"this_property": ["Our DFT code, r²SCAN single point (22 atoms, 50 k-points): 4 s on 4 vCPUs (AMD EPYC 9R45).", "Our DFT code, HSE06 single point with band energies (22 atoms, 3×3×3 k-mesh, bands at 1 k-point): 49 s on 16 vCPUs (AMD EPYC).", "Our DFT code, r²SCAN single point with band energies (22 atoms, 108 k-points, bands at 4 k-points): 10 s on 4 vCPUs (AMD EPYC).", "Our DFT code, r²SCAN DFPT Γ-point phonons, permittivity and Born charges with their ground state (22 atoms, 50 k-points, further k-points of its own for the field's response): 35 s on 16 vCPUs (AMD EPYC).", "pydefect, finite-size charge corrections, 25 runs: 2 to 3 s each on 4 vCPUs, summing to 60 s.", "Its runs, timed or not, include those on the perfect crystal, and the semilocal search for the defect's structures."]}}